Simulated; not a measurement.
{"formula": "Ag3NbSe2S2", "space_group": "Cmm2", "property": "point defect", "of": {"defect": "W on Nb's site"}, "method": {"name": "r²SCAN+rVV10 supercell at one k-point, searched from several starting structures in PBEsol, corrected for its size, and set against HSE06's band edges", "program": "VASP 6.6.1, with our DFT code for the band edges and the permittivity, and pydefect 0.10.1 for the correction"}, "notes": ["Charges from +1 to −1 were calculated, in a supercell of 48 atoms whose images lie 10.7 Å apart. There, at one mean-value k-point, away from Γ, VASP relaxed eleven defect structures with PBEsol, and then, with r²SCAN+rVV10, the best at each charge that the defect held. A relaxation stops, often at its first step in the second functional, once it is predicted to gain under 4 meV more in the first or 8 meV in the second, and that gain is counted. One that runs out of steps may have up to 50 meV left. The size correction (after Kumagai and Oba) uses a static permittivity of 5.5 to 5.7 by axis.", "Where W has a partly filled d or f shell, its levels are less sure, since r²SCAN misplaces such a shell.", "Spin–orbit coupling is left out, though it is strong in the 5d shell of W, so any level or spin that involves that shell is less sure.", "The remaining notes are on the crystal's structure and ground state.", "r²SCAN+rVV10 puts Cu's and Ag's filled d levels too high, so such a compound's gap is typically 0.6 to 1.1 eV too narrow, and can close."], "caution": "Some of these results are doubtful; see the notes after them.", "structure": {"cell": {"a": 8.347, "b": 8.773, "c": 6.051}, "sites": [["Ag", "2a", 0, 0, 0], ["Ag", "4c", 0.25, 0.25, 0.4981], ["Nb", "2a", 0, 0, 0.4995], ["Se", "4d", 0.2452, 0, 0.7348], ["S", "4e", 0, 0.2163, 0.2748]], "relaxed_in": "r²SCAN+rVV10", "starting_structure": "a calculated one from the Open Quantum Materials Database"}, "values": {"host_band_gap_eV": 2.28, "stable_charges": [1, 0, -1], "transition_levels": [{"charges": "+1/0", "above_valence_band_eV": 1.09, "below_conduction_band_eV": 1.19}, {"charges": "0/-1", "above_valence_band_eV": 2.02, "below_conduction_band_eV": 0.26}], "formation_energy_with_fermi_level_at_valence_band_top_eV": {"+1": 0.79, "0": 1.88, "-1": 3.9}, "formation_energy_with_fermi_level_in_mid_gap_eV": 1.88, "growth_for_these_energies": {"favours_the_defect": "most", "chemical_potentials_from_elements_at_0_K_eV": {"W": -2.11, "Nb": -3.05}, "in_equilibrium_with": ["the phases into which the crystal would decompose, in its place", "solid AgSe₂ (structure by analogy)", "solid Ag₂Se from the Materials Project", "solid AgNb₃S₆ (structure by analogy)", "solid WS₂ from the Materials Project"]}, "unpaired_electrons": {"+1": 0, "0": 1, "-1": 2}, "capture_of_a_carrier": {"charge_before": 1, "captures": "electron", "zero_phonon_line_eV": 1.19, "relaxation_energy_eV": 0.06, "mean_phonon_energy_meV": null, "huang_rhys_factor": null, "classical_barrier_to_nonradiative_capture_eV": null, "emission_peak_if_radiative_eV": 1.13, "emission_width_at_300_K_eV": 0.13}}, "ground_state": {"method": "r²SCAN+rVV10", "program": "our DFT code", "energy_above_hull_meV_per_atom": 60, "magnetic_order": "none"}, "notes_on_the_results": {"notes": ["Aligned by the mean electrostatic potential, HSE06's valence-band top lies 0.34 eV below r²SCAN+rVV10's, and its conduction-band bottom 0.30 eV above r²SCAN+rVV10's, whose gap is 1.64 eV with the supercell's settings. Unless it is said below, a deep level stays put while those edges move, so its depth changes by that edge's shift.", "At a charge of +1, it has 2 S at 2.27 Å and 2 Se at 2.43 Å, where Nb had 2 S at 2.33 Å and 2 Se at 2.49 Å. At a charge of 0, with one unpaired electron and 81% of the atoms' spin on one W, it has 2 S at 2.30 Å and 2 Se at 2.46 Å, where Nb had 2 S at 2.33 Å and 2 Se at 2.49 Å. At a charge of −1, with two unpaired electrons and 76% of the atoms' spin on one W, it has 2 S at 2.33 Å and 2 Se at 2.50 Å, where Nb had 2 S at 2.33 Å and 2 Se at 2.49 Å.", "These energies put the crystal 60 meV per atom above its competing phases of other formulas, so it is taken as level with them, which narrows the chemical potentials' range or fixes them.", "At a charge of +1 the defect can capture an electron from the conduction-band bottom, which frees 1.19 eV. The atoms then move, by 0.7 amu^½ Å in mass-weighted distance, and give 0.06 eV to phonons, so the emission peaks at 1.13 eV. Of that relaxation, 0.02 eV is the correction for the cell's size, mostly for the ions' polarisation beyond it. The motion and its forces are only those within the cell. They relax too little within the cell for the phonons' energy to be told from noise, but by a classical estimate the band is 0.13 eV wide at half its height at 300 K. As it came, that energy is 34 meV, for a Huang–Rhys factor of 1.7, which is only for information. The two states' parabolas cross 5.7 eV up, which is the classical barrier to capture without light. Any error in HSE06's gap passes into these energies. This isn't the light of a transition within W's own d or f shells, which wasn't calculated. With so little relaxation the barrier can't be told from noise either. In our tests in GaN, this method's emission peaks were 0.15 to 0.9 eV too low.", "No growth is in equilibrium with so unstable a crystal. Its own atoms' chemical potentials are on average 0.06 eV higher than those that are used, and one element's may be many times that, which would shift the formation energies, but not the levels.", "The level (0/−1) lies inside r²SCAN's own conduction band, and would leave the gap if it moved with that edge to HSE06's. Each charge's spin was chosen at a k-point that splits degenerate levels, and in PBEsol unless another came close there, so a higher one may be the true one. Only the nearest neighbours are listed, so longer bonds may be left out."], "on_the_method": {"known_error": "Twenty donors' levels were 0.15 eV from measured ones on average, but the seven deeper than 0.1 eV were 0.4 off and the worst 1.4; formation energies were 0.5 eV off for Schottky and Frenkel pairs, nearly all in halides, and a like calculation of neutral oxygen vacancies was 0.8 eV off."}}, "run_times": {"this_property": ["Our DFT code, r²SCAN single point, 2 runs (8 atoms): 8 s (48 k-points) and 15 s (180 k-points) on 4 vCPUs (AMD EPYC).", "Our DFT code, r²SCAN single point with band energies, 3 runs (8 atoms, 48 k-points): from 15 s (bands at 7 k-points) to 20 s (bands at 70 k-points) on 4 vCPUs (AMD EPYC), summing to 52 s.", "Our DFT code, HSE06 single point with band energies (8 atoms, 54 k-points, bands at 4 k-points): 70 s on 16 vCPUs (AMD EPYC).", "Our DFT code, r²SCAN single point with band energies (8 atoms, 108 k-points, bands at 4 k-points): 11 s on 4 vCPUs (AMD EPYC).", "Our DFT code, r²SCAN DFPT Γ-point phonons, permittivity and Born charges with their ground state (8 atoms, 105 k-points, further k-points of its own for the field's response): 35 s on 16 vCPUs (AMD EPYC).", "pydefect, finite-size charge corrections, 12 runs: 2 s each on 4 vCPUs (AMD EPYC), summing to 24 s.", "Its runs, timed or not, include those on the perfect crystal, and any on an element, but not those behind its hull of competing phases."]}}